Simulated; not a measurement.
{"formula": "RhV2S6", "space_group": "C2/m", "property": "orbital make-up of the electronic states", "method": {"name": "r²SCAN+rVV10, with Löwdin's projections of the states", "program": "our DFT code", "known_error": "In our tests on 61 crystals, our DFT code and VASP agreed within 0.05 eV on a centre and 1 point on a share nine times in ten, but another choice of orbitals often changes a share by 10 to 60% of itself, and typically moves a centre by 0.1 eV, or by 0.3 for an early metal's d and 0.7 for a metal's p."}, "notes": ["Our DFT code projects the states on free atoms' orbitals, made orthogonal by Löwdin's method, and our own script averages over energy, so counts and shares are approximate.", "A shell's centre is the mean energy of the middle 80% of its filled states, over all its element's atoms, and its marks are the means around their 10% and 90% points. Its count includes its share of the bonds, so a formally empty shell has one too.", "Energies are from the Fermi level, and states are counted down to −12 eV, or −17 for V 3d and S 3p. A shell may have gaps between its marks, so its centre is a mean and needn't be a level. Weight in a distant band can pull a mark far out, and the centre too.", "Densities of states are of both spins, and are converged to about 5%, except beside narrow peaks and in dips. Those at the Fermi level are averaged over about 0.1 eV, so beside a steep edge they take in its tail.", "The rest of the states lies in shells that aren't named, such as most elements' outer s, or in no orbital, as between the atoms. Most metals' empty p shells aren't projected on, so their neighbours' counts and shares take in part of that weight."], "values": {"filled_shells": {"Rh 4d": {"electrons_per_atom": 7.9, "centre_eV": -2.44, "lower_mark_eV": -5.1, "upper_mark_eV": -0.6}, "V 3d": {"electrons_per_atom": 3.8, "centre_eV": -2.62, "lower_mark_eV": null, "upper_mark_eV": -0.6}, "S 3p": {"electrons_per_atom": 4.3, "centre_eV": -3.35, "lower_mark_eV": -5.8, "upper_mark_eV": -0.9}}, "states_at_the_fermi_level_per_eV_per_atom": 0.39, "mean_states_per_eV_per_atom_in_ranges_from_the_fermi_level": {"−1.5 to 0 eV": 0.77, "−0.3 to 0 eV": 0.43, "0 to 0.3 eV": 0.24, "0 to 1.5 eV": 0.36}, "shares_at_the_fermi_level_percent": {"V 3d": 46, "S 3p": 35, "Rh 4d": 13, "the rest": 7}, "states_at_the_fermi_level_per_eV_per_atom_of_its_element": {"Rh 4d": 0.46, "V 3d": 0.8, "S 3p": 0.2}}, "structure": {"cell": {"a": 11.824, "b": 3.02, "c": 9.664, "beta": 115.86}, "sites": [["Rh", "2a", 0, 0, 0], ["V", "4i", 0.3221, 0, 0.7082], ["S", "4i", 0.0106, 0, 0.2437], ["S", "4i", 0.2154, 0, 0.1305], ["S", "4i", 0.3315, 0, 0.4561]], "relaxed_in": "r²SCAN+rVV10", "starting_structure": "a calculated one from the Alexandria database"}, "ground_state": {"method": "r²SCAN+rVV10", "program": "our DFT code", "energy_above_hull_meV_per_atom": 147, "magnetic_order": "none"}, "notes_on_the_results": {"notes": ["Part of V 3d lies far down, among the s bands, which pull its lower mark down to −7.3 eV, so that isn't given as a value.", "Within 1.5 eV of the Fermi level the density of states, per eV and atom and averaged over about 0.1 eV, is highest (1.29) at −0.80 eV. Within 1.5 eV of the Fermi level it is lowest (0.081) at +0.55 eV."]}, "run_times": {"this_property": ["Our DFT code, r²SCAN+rVV10 single point with density of states (9 atoms, 12×12×12 k-mesh, 23×23×23 k-mesh for the density of states): 2.1 min on 16 vCPUs (AMD EPYC)."]}}